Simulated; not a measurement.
{"formula": "LaSi2", "space_group": "P6/mmm", "property": "relaxed structure and formation energy", "method": {"name": "r²SCAN", "program": "our DFT code", "known_error": "On alloys and other crystals with few anions or none in our tests, it missed measured formation enthalpies by 0.05 eV per atom and volumes by 1.5% on average. Its competing phases and elements may have used any of our builds. Put on one zero, their energies agreed within 0.13 meV per atom in nine of ten, but about one magnetic run in fifty ended in another state."}, "notes": ["A learned potential took the relaxation's first steps, and DFT finished it. No distortion of lower symmetry was looked for, except any that an order of spins or orbitals brings, so the crystal may be unstable against one.", "The hull is built from a list of measured and predicted phases of these elements, in the same method. Most of those were relaxed by a learned potential and then loosely by DFT, which in a few left the potential's cell as it was.", "The states at the Fermi level are averaged over about 0.1 eV.", "The formation energy is relative to double hcp La and diamond Si."], "structure": {"cell": {"a": 4.118, "c": 4.433}, "sites": [["La", "1a", 0, 0, 0], ["Si", "2d", "1/3", "2/3", 0.5]], "relaxed_in": "r²SCAN", "before_relaxation": {"source": "a calculated one from the Alexandria database", "space_group": "P6/mmm", "cell": {"a": 4.122, "c": 4.399}, "sites": [["La", "1a", 0, 0, 0], ["Si", "2d", "1/3", "2/3", 0.5]]}}, "values": {"formation_energy_eV_per_atom": -0.672, "energy_above_hull_meV_per_atom": 33, "cohesive_energy_eV_per_atom": 5.09, "band_gap_eV": 0.0, "states_at_fermi_level_per_eV_per_atom": 0.69, "unenhanced_sommerfeld_coefficient_mJ_per_K2_per_mol_of_atoms": 1.63, "density_g_per_cm3": 4.98, "volume_Å3_per_atom": 21.7, "magnetic_order": "none", "dimensions_of_bonding": 3, "is_polar": false, "nearest_neighbours_Å": {"Si–Si": 2.38, "La–Si": 3.25}, "neighbours": {"La": "12 Si at 3.25 Å", "Si": "3 Si at 2.38 Å and 6 La at 3.25 Å"}, "lowest_mixture_of_other_formulas": [{"formula": "La6Si11", "space_group": "P2_1/c", "share_of_atoms": 0.944, "formation_energy_eV_per_atom": -0.733, "structure_is_by_analogy": true}, {"formula": "Si", "share_of_atoms": 0.056}], "energy_above_that_mixture_meV_per_atom": 20}, "measured": ["Measured on LaSi2 (ThSi2 type, I41/amd): Sommerfeld coefficient 2 mJ/(K²·mol of atoms) (polycrystal).", "Measured on LaSi2 (tetragonal, I41/amd): band gap 0 eV (a metal, no gap).", "Measured on LaSi2 (C_c): band gap 0 eV (a metal, no gap).", "Measured on LaSi2 (tetragonal, ThSi2 type, I41/amd): density 5 g/cm³.", "Measured on LaSi2 (I41/amd): density 5.14 g/cm³ (X-ray).", "Measured on LaSi2 (I41/amd): formation enthalpy -44.4 kcal/mol, or -0.642 eV/atom (298 K).", "Measured on LaSi2 (I41/amd): formation enthalpy -183 kJ/mol (298 K).", "Measured on LaSi2 (I41/amd): formation enthalpy -44.4 kcal/mol (298 K)."], "repeats": [{"of": "relaxation and ground state", "report": ["VASP relaxed LaSi₂ again in r²SCAN, from our DFT code's structure but with its own starting spins, with VASP's own PAW files and energies of the elements. Our DFT code's values are in brackets.", "It has space group P6/mmm, with a = 4.119 Å (4.118 Å), c = 4.425 Å (4.433 Å).", "Formation energy: −0.669 eV per atom (−0.672).", "Volume: 21.67 Å³ per atom (21.70).", "Gap: 0.00 eV (0.00)."], "run_times": {"this_calculation": ["The learned potential PET-OMat, finite-difference Hessian to precondition DFT's relaxation, 2 runs (3 atoms): 11 s each on 4 vCPUs (AMD EPYC)."]}}], "notes_on_the_results": {"notes": ["The crystal lies 33 meV per atom above another structure of this formula, one from the Materials Project in space group I4_1/amd. That structure has a formation energy of −0.705 eV per atom and 21.9 Å³ per atom, and is listed with 6 atoms in its primitive cell. On its own mesh of k-points, that structure's gap is zero in r²SCAN. The Materials Project or the COD lists a sample in that space group.", "The relaxed crystal is itself among the listed phases, one built by analogy with a form of GdSi₂.", "No lower state came from starting with parallel or opposed spins."]}, "run_times": {"relaxation_and_ground_state": ["The learned potential PET-MAD, first guess at the structure, which DFT may not use (3 atoms): 14 s on 4 vCPUs (AMD EPYC).", "Our DFT code, r²SCAN single point, 10 runs: from 3 s (3 atoms, 648 k-points, light settings) to 17 s (6 atoms, 432 k-points, spin-polarised, light settings) on 4 vCPUs, summing to 80 s.", "Our DFT code, r²SCAN relaxation (3 atoms, 9×9×9 k-mesh, 4 steps): 4 s on 4 vCPUs (AMD EPYC).", "Our DFT code, r²SCAN relaxation (3 atoms, 3,840 k-points, 5 steps): 15 s on 16 vCPUs (Intel Xeon).", "Our DFT code, r²SCAN single point with band energies (3 atoms, 900 k-points, bands at 258 k-points): 10 s on 4 vCPUs (Intel Xeon).", "Together these used 11 vCPU-minutes."]}}